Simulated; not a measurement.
{"formula": "CsTaB2O6", "space_group": "Pmn2_1", "property": "point defect", "of": {"defect": "O vacancy", "site": ["O", "2a", 0, 0.0382, 0.3827]}, "method": {"name": "DD-RSH-CAM supercell at one k-point, with the atoms held where r²SCAN left them after a search in PBEsol, and corrected for its size", "program": "VASP 6.6.1, with our DFT code for the band gap and the permittivities, and pydefect 0.10.1 for the correction", "known_error": "Seven anion vacancies' levels were 0.2 eV from measured ones on average."}, "notes": ["The remaining notes are on the crystal's structure and ground state.", "In a wide-gap oxide of Ti, V, Nb, Ta, Mo or W, the gap in r²SCAN is typically 0 to 15% below the measured edge of absorption, by our tests."], "caution": "Some of these results are doubtful; see the notes after them.", "values": {"host_band_gap_eV": 7.02, "stable_charges": [2, 1, 0], "further_charges_may_be_stable": true, "transition_levels": [{"charges": "+2/+1", "above_valence_band_eV": 5.6, "below_conduction_band_eV": 1.42}, {"charges": "+1/0", "above_valence_band_eV": null, "below_conduction_band_eV": null}]}, "structure": {"cell": {"a": 7.606, "b": 3.91, "c": 9.834}, "sites": [["Cs", "2a", 0, -0.0164, 0], ["Ta", "2a", 0, 0.5592, 0.3852], ["B", "4b", 0.1626, 0.4938, 0.6741], ["O", "2a", 0, 0.0382, 0.3827], ["O", "2a", 0, 0.4806, 0.7402], ["O", "4b", 0.1756, 0.5334, 0.5378], ["O", "4b", 0.1914, 0.5368, 0.2517]], "relaxed_in": "r²SCAN", "starting_structure": "a measured one from the Crystallography Open Database"}, "ground_state": {"method": "r²SCAN", "program": "our DFT code", "energy_above_hull_meV_per_atom": 0, "magnetic_order": "none"}, "notes_on_the_results": {"notes": ["Charges from +2 to 0 were calculated, in a supercell of 80 atoms whose images lie 10.9 Å apart. There, at one mean-value k-point, away from Γ, VASP relaxed nine defect structures with PBEsol, and then, with r²SCAN, the best at each charge that the defect held. A relaxation stops, often at its first step in the second functional, once it is predicted to gain under 4 meV more in the first or 8 meV in the second, and that gain is counted. One that runs out of steps may have up to 50 meV left. The size correction (after Kumagai and Oba) uses a static permittivity of 10 to 22 by axis. Of three sites it is on the one that is lowest at a charge of +2, by 2.18 and 2.51 eV in PBEsol. Its other charges were started only there, and on another site its levels may differ. Of the four sites that O has, only three were calculated.", "VASP then ran DD-RSH-CAM on three of the defect's structures and on the perfect cell, with the atoms held. Those are the states that were stable in r²SCAN or might become so, and the hybrid hasn't tested any other charge. The valence-band top is the perfect cell's highest level, moved by r²SCAN's step from its k-point to the true top, and the gap of 7.0 eV is DD-RSH-CAM's by our DFT code. These values leave out spin–orbit coupling, which narrows the ground state's gap by 0.05 eV. DD-RSH-CAM's share of exact exchange falls from 100% at short range to 31% at long range, which is the inverse of the crystal's electronic permittivity, and is half way between at 0.4 Å. Where a band edge is made of d levels whose shell isn't full, DD-RSH-CAM's gap can be far too wide: by 1 to 3 eV in the monoxides from MnO to NiO (Liu et al., 2020, J. Phys.: Condens. Matter 32, 015502). In our tests it is 0.7 eV too wide in TiO₂, whose shell is empty, and in LiCoO₂, whose cobalt has no moment, it is 6.5 eV where HSE06 gives 4.2.", "As the Fermi level rises through the gap, the defect's charge goes from +2 to +1, then 0. (+2/+1) lies 5.60 eV above the valence-band top and 1.42 eV below the conduction-band bottom. (+1/0) isn't settled: at a charge of 0, a further electron may well be held like the one before it, but this method can't show by how much. It isn't known whether the defect can turn negative.", "Counting from the valence-band top, the study from r²SCAN's energies, in HSE06's gap of 4.9 eV, has (+2/+1) at 3.93 eV; (+1/0) not settled. That puts (+2/+1) 1.01 eV below HSE06's conduction-band bottom. That study's energy at a charge of +1 isn't plain r²SCAN's, whose self-interaction tends to spread a carrier. The trapped electron's energy is taken from its orbital, as calculated in the same structure without that carrier.", "At a charge of +2, its 2 nearest Ta (at first 1.87 to 2.04 Å away) move by up to 0.4 Å outwards and 0.1 Å inwards. At a charge of +1, with one unpaired electron and 73% of the atoms' spin on one Ta, its 2 nearest Ta (at first 1.87 to 2.04 Å away) move by up to 0.3 Å outwards and 0.1 Å inwards.", "At a charge of +2, DD-RSH-CAM leaves a force of 1.7 eV/Å, net of any in the perfect cell, on an atom, so that state might gain up to some tenths of an eV by relaxing. With self-interaction taken out, the study in r²SCAN traps an electron 1.01 eV from the conduction-band bottom, at a charge of +1. Methods can differ by half an eV or more on such a carrier, even on one structure."]}, "run_times": {"this_property": ["Our DFT code, r²SCAN DFPT permittivity and Born charges with their ground state (20 atoms, 36 k-points, further k-points of its own for the field's response): 72 s on 4 vCPUs (Intel Xeon 6975P-C).", "Our DFT code, RPA@r²SCAN dielectric matrix at one q-point with its ground state (20 atoms, 2 k-points, 1,220 empty bands, 150 eV screening cutoff): 19 s on 16 vCPUs (AMD EPYC).", "Our DFT code, DD-RSH-CAM single point (20 atoms, 20 k-points): 48 s on 16 vCPUs (AMD EPYC).", "Our DFT code, DD-RSH-CAM's screened stand-in single point with band energies (20 atoms, 20 k-points, bands at 3 k-points): 1.9 min on 16 vCPUs (Intel Xeon).", "Our DFT code, r²SCAN single point (20 atoms, 36 k-points): 14 s on 4 vCPUs (AMD EPYC).", "Our DFT code, HSE06 single point with band energies (20 atoms, 20 k-points, bands at 3 k-points): 68 s on 16 vCPUs (AMD EPYC).", "Our DFT code, r²SCAN single point with band energies (20 atoms, 72 k-points, bands at 4 k-points): 21 s on 4 vCPUs (AMD EPYC).", "Our DFT code, r²SCAN DFPT Γ-point phonons, permittivity and Born charges with their ground state (20 atoms, 36 k-points, further k-points of its own for the field's response): 64 s on 16 vCPUs (AMD EPYC).", "pydefect, finite-size charge corrections, 15 runs: 2 to 9 s each on 4 vCPUs, summing to 50 s.", "Its runs, timed or not, include those on the perfect crystal, and the semilocal search for the defect's structures."]}}